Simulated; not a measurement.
{"material": "amorphous Ti₀.₅Y₀.₅O₁.₂₇N₀.₃₂ on 4H-SiC", "family": "amorphous insulators on GaN and silicon carbide", "design": {"channel": "4H-SiC", "host": "Y", "guest": "Ti", "share": 0.5, "nitrogen": 0.2}, "what": "one periodic stack of amorphous Ti₀.₅Y₀.₅O₁.₂₇N₀.₃₂ and 4H-SiC(0001), with two interfaces", "formula": "Ti19Y19C120H24N15O56Si120", "method": "Quenched from the melt with the learned potential PET-MAD, and partly relaxed in r²SCAN with the channel's inner planes held. The barriers use this stack's line-up, HSE06 edges for the channel, and dielectric-dependent PBE0 edges for the vibrating glass. The channel is two mirrored halves, whose backs are capped with hydrogen and face each other across a gap.", "check_against_measurements": {"summary": "Barriers for holes were compared with 18 photoemission values from three groups, mostly of simple oxides on GaN. A change of insulator within one group's values was 0.63 eV off, against 1.03 eV for predicting no change, but among the metal oxides alone it was hardly better than predicting no change. Barriers for electrons failed the same check (1.6 eV off, no better than no change), and oxynitrides, the interface's own dipole and the other properties are unchecked.", "properties": {"barrier for holes": {"bar": "missed, with an error in a change of 0.63 eV, where 0.5 was allowed and predicting no change gives 1.03", "least_change_taken_as_resolved": "0.65 eV"}}, "failed": {"barrier for electrons": "an error in a change of 1.63 eV, against a bar of 0.50 and 1.60 for predicting no change"}}, "known_limit": "Against 12 measured cases on GaN and SiC, ten of this method's conduction edges were within about 0.8 eV, as often high as low. MgO's was about 3 eV too low, and that of an oxide of Al and Ti 1.5 eV too high. So a change in the barrier for electrons between insulators was no better than predicting none.", "caveats": ["By our own rule, a cell is partly crystallised if its cations' strongest Bragg peak is over half a perfect crystal's. Glassy ones have 0.15 to 0.4 of it, and some lie between.", "The hybrid's gaps of these glasses can miss those of real films by about 2 eV either way. Silica's is 9.9 eV against a measured 8.9 (Afanas'ev and Stesmans, 2000), and MgO's barriers on GaN are 2.3 eV for holes and 0.1 for electrons, against a measured 1.2 and 2.8 (Supardan and colleagues, 2019)."], "quench_ps": 14.1, "partly_crystallised": false, "strongest_bragg_peak_of_the_cations": 0.318, "barriers_ev": {"electrons": -0.251, "holes": 1.359}, "r2scan_gap_at_one_k_point_ev": 1.732, "largest_force_left_ev_angstrom": 0.874, "structure_from_learned_potential": {"lattice_angstrom": [[9.228, 5.328, 0.0], [-9.228, 5.328, 0.0], [0.0, 0.0, 44.985]], "sites_fractional": [["Si", 0.0006, 0.5009, 0.6108], ["Si", 0.1697, 0.8361, 0.6089], ["Si", 0.9992, 0.996, 0.6085], ["Si", 0.1672, 0.3325, 0.6092], ["Si", 0.3274, 0.6639, 0.61], ["Si", 0.3341, 0.1712, 0.61], ["Si", 0.5003, 0.5044, 0.6104], ["Si", 0.6611, 0.8312, 0.6108], ["Si", 0.5008, 0.0012, 0.6071], ["Si", 0.666, 0.3367, 0.6099], ["Si", 0.8276, 0.6642, 0.6098], ["Si", 0.8347, 0.168, 0.6101], ["C", 0.1645, 0.6669, 0.5952], ["C", 0.3338, 0.0038, 0.5947], ["C", 0.1655, 0.1654, 0.5947], ["C", 0.3325, 0.5005, 0.5952], ["C", 0.4959, 0.831, 0.5951], ["C", 0.501, 0.3366, 0.5953], ["C", 0.6652, 0.6686, 0.595], ["C", 0.8308, 0.999, 0.596], ["C", 0.6692, 0.1707, 0.5957], ["C", 0.8335, 0.4998, 0.5957], ["C", 0.9989, 0.8296, 0.5951], ["C", 0.0005, 0.3344, 0.5956], ["Si", 0.166, 0.6663, 0.5535], ["Si", 0.3337, 0.0008, 0.5531], ["Si", 0.1667, 0.1666, 0.5533], ["Si", 0.3334, 0.5002, 0.5536], ["Si", 0.4991, 0.8327, 0.5534], ["Si", 0.5003, 0.3342, 0.5536], ["Si", 0.6662, 0.667, 0.5536], ["Si", 0.8326, 0.9997, 0.5539], ["Si", 0.6669, 0.1673, 0.5535], ["Si", 0.8334, 0.4999, 0.5537], ["Si", 0.9996, 0.8323, 0.5534], ["Si", 0.0001, 0.3336, 0.5537], ["C", 0.1667, 0.5, 0.5393], ["C", 0.3333, 0.8333, 0.5393], ["C", 0.1667, 1.0, 0.5393], ["C", 0.3333, 0.3333, 0.5393], ["C", 0.5, 0.6667, 0.5393], ["C", 0.5, 0.1667, 0.5393], ["C", 0.6667, 0.5, 0.5393], ["C", 0.8333, 0.8333, 0.5393], ["C", 0.6667, 1.0, 0.5393], ["C", 0.8333, 0.3333, 0.5393], ["C", 0.0, 0.6667, 0.5393], ["C", 0.0, 0.1667, 0.5393], ["Si", 0.1667, 0.5, 0.4972], ["Si", 0.3333, 0.8333, 0.4972], ["Si", 0.1667, 1.0, 0.4972], ["Si", 0.3333, 0.3333, 0.4972], ["Si", 0.5, 0.6667, 0.4972], ["Si", 0.5, 0.1667, 0.4972], ["Si", 0.6667, 0.5, 0.4972], ["Si", 0.8333, 0.8333, 0.4972], ["Si", 0.6667, 1.0, 0.4972], ["Si", 0.8333, 0.3333, 0.4972], ["Si", 0.0, 0.6667, 0.4972], ["Si", 0.0, 0.1667, 0.4972], ["C", 0.1667, 0.6667, 0.4832], ["C", 0.3333, 0.0, 0.4832], ["C", 0.1667, 0.1667, 0.4832], ["C", 0.3333, 0.5, 0.4832], ["C", 0.5, 0.8333, 0.4832], ["C", 0.5, 0.3333, 0.4832], ["C", 0.6667, 0.6667, 0.4832], ["C", 0.8333, 0.0, 0.4832], ["C", 0.6667, 0.1667, 0.4832], ["C", 0.8333, 0.5, 0.4832], ["C", 0.0, 0.8333, 0.4832], ["C", 0.0, 0.3333, 0.4832], ["Si", 0.1667, 0.6667, 0.4413], ["Si", 0.3333, 0.0, 0.4413], ["Si", 0.1667, 0.1667, 0.4413], ["Si", 0.3333, 0.5, 0.4413], ["Si", 0.5, 0.8333, 0.4413], ["Si", 0.5, 0.3333, 0.4413], ["Si", 0.6667, 0.6667, 0.4413], ["Si", 0.8333, 0.0, 0.4413], ["Si", 0.6667, 0.1667, 0.4413], ["Si", 0.8333, 0.5, 0.4413], ["Si", 0.0, 0.8333, 0.4413], ["Si", 0.0, 0.3333, 0.4413], ["C", 1.0, 0.5, 0.4274], ["C", 0.1667, 0.8333, 0.4274], ["C", 0.0, 0.0, 0.4274], ["C", 0.1667, 0.3333, 0.4274], ["C", 0.3333, 0.6667, 0.4274], ["C", 0.3333, 0.1667, 0.4274], ["C", 0.5, 0.5, 0.4274], ["C", 0.6667, 0.8333, 0.4274], ["C", 0.5, 1.0, 0.4274], ["C", 0.6667, 0.3333, 0.4274], ["C", 0.8333, 0.6667, 0.4274], ["C", 0.8333, 0.1667, 0.4274], ["Si", 1.0, 0.5, 0.3853], ["Si", 0.1667, 0.8333, 0.3853], ["Si", 0.0, 0.0, 0.3853], ["Si", 0.1667, 0.3333, 0.3853], ["Si", 0.3333, 0.6667, 0.3853], ["Si", 0.3333, 0.1667, 0.3853], ["Si", 0.5, 0.5, 0.3853], ["Si", 0.6667, 0.8333, 0.3853], ["Si", 0.5, 1.0, 0.3853], ["Si", 0.6667, 0.3333, 0.3853], ["Si", 0.8333, 0.6667, 0.3853], ["Si", 0.8333, 0.1667, 0.3853], ["C", 0.1667, 0.6667, 0.3713], ["C", 0.3333, 0.0, 0.3713], ["C", 0.1667, 0.1667, 0.3713], ["C", 0.3333, 0.5, 0.3713], ["C", 0.5, 0.8333, 0.3713], ["C", 0.5, 0.3333, 0.3713], ["C", 0.6667, 0.6667, 0.3713], ["C", 0.8333, 0.0, 0.3713], ["C", 0.6667, 0.1667, 0.3713], ["C", 0.8333, 0.5, 0.3713], ["C", 0.0, 0.8333, 0.3713], ["C", 0.0, 0.3333, 0.3713], ["H", 0.1667, 0.6667, 0.3475], ["H", 0.3333, 0.0, 0.3475], ["H", 0.1667, 0.1667, 0.3475], ["H", 0.3333, 0.5, 0.3475], ["H", 0.5, 0.8333, 0.3475], ["H", 0.5, 0.3333, 0.3475], ["H", 0.6667, 0.6667, 0.3475], ["H", 0.8333, 0.0, 0.3475], ["H", 0.6667, 0.1667, 0.3475], ["H", 0.8333, 0.5, 0.3475], ["H", 0.0, 0.8333, 0.3475], ["H", 0.0, 0.3333, 0.3475], ["Si", 0.0006, 0.502, 0.9995], ["Si", 0.1668, 0.8341, 0.9993], ["Si", 0.0015, 0.0033, 0.9994], ["Si", 0.1697, 0.3386, 0.0], ["Si", 0.3337, 0.6705, 0.9996], ["Si", 0.3294, 0.1645, 1.0], ["Si", 0.4991, 0.5067, 0.0001], ["Si", 0.6703, 0.8399, 0.9988], ["Si", 0.4974, 0.0048, 0.9989], ["Si", 0.6752, 0.3403, 0.9997], ["Si", 0.8349, 0.6712, 0.0], ["Si", 0.8383, 0.1694, 0.0001], ["C", 0.167, 0.6678, 0.0138], ["C", 0.3317, 0.0013, 0.0144], ["C", 0.1669, 0.17, 0.0138], ["C", 0.3343, 0.5049, 0.0144], ["C", 0.501, 0.8373, 0.0129], ["C", 0.5015, 0.3361, 0.0122], ["C", 0.6676, 0.6709, 0.0133], ["C", 0.8357, 0.0029, 0.0143], ["C", 0.6691, 0.1698, 0.0128], ["C", 0.8368, 0.5053, 0.0144], ["C", 0.0013, 0.8369, 0.0136], ["C", 0.0016, 0.3366, 0.0142], ["Si", 0.1667, 0.6667, 0.0557], ["Si", 0.3328, 0.9999, 0.0559], ["Si", 0.1664, 0.1669, 0.0558], ["Si", 0.3334, 0.5011, 0.0561], ["Si", 0.5001, 0.834, 0.0553], ["Si", 0.5003, 0.3337, 0.0553], ["Si", 0.6669, 0.6677, 0.0556], ["Si", 0.8338, 0.0005, 0.0559], ["Si", 0.6671, 0.167, 0.0554], ["Si", 0.8342, 0.501, 0.056], ["Si", 0.0003, 0.834, 0.0556], ["Si", 0.0003, 0.3339, 0.0559], ["C", 0.1667, 0.5, 0.0698], ["C", 0.3333, 0.8333, 0.0698], ["C", 0.1667, 1.0, 0.0698], ["C", 0.3333, 0.3333, 0.0698], ["C", 0.5, 0.6667, 0.0698], ["C", 0.5, 0.1667, 0.0698], ["C", 0.6667, 0.5, 0.0698], ["C", 0.8333, 0.8333, 0.0698], ["C", 0.6667, 1.0, 0.0698], ["C", 0.8333, 0.3333, 0.0698], ["C", 0.0, 0.6667, 0.0698], ["C", 0.0, 0.1667, 0.0698], ["Si", 0.1667, 0.5, 0.1119], ["Si", 0.3333, 0.8333, 0.1119], ["Si", 0.1667, 1.0, 0.1119], ["Si", 0.3333, 0.3333, 0.1119], ["Si", 0.5, 0.6667, 0.1119], ["Si", 0.5, 0.1667, 0.1119], ["Si", 0.6667, 0.5, 0.1119], ["Si", 0.8333, 0.8333, 0.1119], ["Si", 0.6667, 1.0, 0.1119], ["Si", 0.8333, 0.3333, 0.1119], ["Si", 0.0, 0.6667, 0.1119], ["Si", 0.0, 0.1667, 0.1119], ["C", 0.1667, 0.6667, 0.126], ["C", 0.3333, 0.0, 0.126], ["C", 0.1667, 0.1667, 0.126], ["C", 0.3333, 0.5, 0.126], ["C", 0.5, 0.8333, 0.126], ["C", 0.5, 0.3333, 0.126], ["C", 0.6667, 0.6667, 0.126], ["C", 0.8333, 0.0, 0.126], ["C", 0.6667, 0.1667, 0.126], ["C", 0.8333, 0.5, 0.126], ["C", 0.0, 0.8333, 0.126], ["C", 0.0, 0.3333, 0.126], ["Si", 0.1667, 0.6667, 0.1679], ["Si", 0.3333, 0.0, 0.1679], ["Si", 0.1667, 0.1667, 0.1679], ["Si", 0.3333, 0.5, 0.1679], ["Si", 0.5, 0.8333, 0.1679], ["Si", 0.5, 0.3333, 0.1679], ["Si", 0.6667, 0.6667, 0.1679], ["Si", 0.8333, 0.0, 0.1679], ["Si", 0.6667, 0.1667, 0.1679], ["Si", 0.8333, 0.5, 0.1679], ["Si", 0.0, 0.8333, 0.1679], ["Si", 0.0, 0.3333, 0.1679], ["C", 1.0, 0.5, 0.1818], ["C", 0.1667, 0.8333, 0.1818], ["C", 0.0, 0.0, 0.1818], ["C", 0.1667, 0.3333, 0.1818], ["C", 0.3333, 0.6667, 0.1818], ["C", 0.3333, 0.1667, 0.1818], ["C", 0.5, 0.5, 0.1818], ["C", 0.6667, 0.8333, 0.1818], ["C", 0.5, 1.0, 0.1818], ["C", 0.6667, 0.3333, 0.1818], ["C", 0.8333, 0.6667, 0.1818], ["C", 0.8333, 0.1667, 0.1818], ["Si", 1.0, 0.5, 0.2239], ["Si", 0.1667, 0.8333, 0.2239], ["Si", 0.0, 0.0, 0.2239], ["Si", 0.1667, 0.3333, 0.2239], ["Si", 0.3333, 0.6667, 0.2239], ["Si", 0.3333, 0.1667, 0.2239], ["Si", 0.5, 0.5, 0.2239], ["Si", 0.6667, 0.8333, 0.2239], ["Si", 0.5, 1.0, 0.2239], ["Si", 0.6667, 0.3333, 0.2239], ["Si", 0.8333, 0.6667, 0.2239], ["Si", 0.8333, 0.1667, 0.2239], ["C", 0.1667, 0.6667, 0.2379], ["C", 0.3333, 0.0, 0.2379], ["C", 0.1667, 0.1667, 0.2379], ["C", 0.3333, 0.5, 0.2379], ["C", 0.5, 0.8333, 0.2379], ["C", 0.5, 0.3333, 0.2379], ["C", 0.6667, 0.6667, 0.2379], ["C", 0.8333, 0.0, 0.2379], ["C", 0.6667, 0.1667, 0.2379], ["C", 0.8333, 0.5, 0.2379], ["C", 0.0, 0.8333, 0.2379], ["C", 0.0, 0.3333, 0.2379], ["H", 0.1667, 0.6667, 0.2617], ["H", 0.3333, 0.0, 0.2617], ["H", 0.1667, 0.1667, 0.2617], ["H", 0.3333, 0.5, 0.2617], ["H", 0.5, 0.8333, 0.2617], ["H", 0.5, 0.3333, 0.2617], ["H", 0.6667, 0.6667, 0.2617], ["H", 0.8333, 0.0, 0.2617], ["H", 0.6667, 0.1667, 0.2617], ["H", 0.8333, 0.5, 0.2617], ["H", 0.0, 0.8333, 0.2617], ["H", 0.0, 0.3333, 0.2617], ["O", 0.9443, 0.9549, 0.7928], ["N", 0.9696, 0.0864, 0.8514], ["Ti", 0.982, 0.9305, 0.8676], ["Ti", 0.2977, 0.0414, 0.7637], ["O", 0.0326, 0.3905, 0.698], ["Ti", 0.1552, 0.6776, 0.9382], ["O", 0.321, 0.1563, 0.9636], ["Y", 0.113, 0.2044, 0.8043], ["O", 0.7089, 0.942, 0.7653], ["O", 0.3351, 0.7707, 0.846], ["O", 0.7751, 0.4923, 0.705], ["Y", 0.6016, 0.9685, 0.7245], ["O", 0.6183, 0.6105, 0.8039], ["O", 0.0056, 0.5009, 0.6471], ["O", 0.5779, 0.157, 0.6988], ["N", 0.9933, 0.4961, 0.9604], ["O", 0.9979, 0.9811, 0.6441], ["N", 0.501, 0.5056, 0.6483], ["O", 0.4843, 0.0092, 0.9632], ["Ti", 0.8116, 0.0542, 0.8811], ["O", 0.7698, 0.2912, 0.7502], ["N", 0.9984, 0.6448, 0.9111], ["O", 0.4858, 0.6666, 0.9111], ["O", 0.5674, 0.9534, 0.8116], ["O", 0.3329, 0.1993, 0.7437], ["Ti", 0.6615, 0.4986, 0.6696], ["O", 0.3571, 0.3796, 0.9108], ["Ti", 0.9218, 0.3431, 0.84], ["Ti", 0.4768, 0.4124, 0.8097], ["Y", 0.5035, 0.3332, 0.9402], ["O", 0.4676, 0.0988, 0.8456], ["O", 0.9794, 0.2029, 0.9091], ["N", 0.8067, 0.647, 0.6474], ["Ti", 0.9566, 0.3259, 0.7613], ["O", 0.5682, 0.3313, 0.7899], ["O", 0.4777, 0.0533, 0.7575], ["O", 0.3081, 0.2696, 0.8406], ["Y", 0.9986, 0.7996, 0.6732], ["Y", 0.2729, 0.3836, 0.7346], ["O", 0.4705, 0.1717, 0.9072], ["O", 0.9702, 0.9329, 0.7033], ["O", 0.6942, 0.3603, 0.9634], ["Y", 0.1286, 0.6606, 0.8691], ["O", 0.118, 0.8658, 0.8435], ["Ti", 0.7776, 0.5932, 0.826], ["Ti", 0.8522, 0.5444, 0.9383], ["O", 0.3114, 0.6537, 0.6458], ["N", 0.8573, 0.9052, 0.9002], ["Ti", 0.3438, 0.5136, 0.9341], ["Y", 0.6311, 0.3013, 0.8754], ["Ti", 0.4984, 0.9286, 0.848], ["Y", 0.9129, 0.9957, 0.7434], ["Y", 0.9839, 0.6304, 0.7424], ["O", 0.3178, 0.5552, 0.6972], ["Y", 0.1731, 0.2874, 0.8801], ["Y", 0.8093, 0.3001, 0.6833], ["Ti", 0.0482, 0.8604, 0.7984], ["O", 0.8636, 0.1749, 0.9635], ["Y", 0.2613, 0.0004, 0.9261], ["N", 0.3413, 0.18, 0.6477], ["Ti", 0.3385, 0.3288, 0.6686], ["O", 0.172, 0.3244, 0.6453], ["O", 0.6702, 0.3453, 0.6469], ["N", 0.8274, 0.7556, 0.8464], ["O", 0.706, 0.0371, 0.9143], ["O", 0.1024, 0.6823, 0.6991], ["O", 0.643, 0.8861, 0.8611], ["N", 0.6876, 0.8607, 0.9609], ["N", 0.1785, 0.3563, 0.962], ["O", 0.8345, 0.6676, 0.9635], ["O", 0.6014, 0.4566, 0.8482], ["Ti", 0.4944, 0.7185, 0.6778], ["O", 0.6352, 0.8206, 0.6461], ["O", 0.7624, 0.1973, 0.8614], ["O", 0.6924, 0.4855, 0.9095], ["O", 0.2941, 0.8164, 0.9079], ["O", 0.8375, 0.1744, 0.6462], ["O", 0.4457, 0.8587, 0.6876], ["O", 0.1982, 0.2396, 0.6978], ["O", 0.083, 0.5153, 0.7578], ["O", 0.1074, 0.4307, 0.8535], ["O", 0.821, 0.1019, 0.709], ["Y", 0.5711, 0.3025, 0.7321], ["O", 0.1877, 0.8527, 0.6449], ["Ti", 0.0264, 0.3414, 0.9417], ["Y", 0.6713, 0.6749, 0.8887], ["N", 0.117, 0.8666, 0.7595], ["O", 0.4884, 0.3992, 0.6997], ["O", 0.611, 0.7665, 0.708], ["O", 0.3312, 0.397, 0.7869], ["Y", 0.5069, 0.8678, 0.9325], ["Ti", 0.844, 0.9956, 0.9406], ["Ti", 0.1554, 0.5596, 0.6799], ["O", 0.9052, 0.6559, 0.7925], ["O", 0.9978, 0.0052, 0.9628], ["O", 0.4852, 0.5104, 0.9635], ["N", 0.1645, 0.8209, 0.9617], ["N", 0.2369, 0.0599, 0.8026], ["Ti", 0.2817, 0.0745, 0.8434], ["O", 0.8795, 0.4926, 0.8452], ["Y", 0.7148, 0.8572, 0.8099], ["O", 0.1745, 0.4965, 0.9147], ["Y", 0.9893, 0.1287, 0.6767], ["Y", 0.6477, 0.1683, 0.7916], ["Y", 0.4045, 0.0187, 0.667], ["N", 0.9019, 0.2724, 0.8024], ["N", 0.0589, 0.2282, 0.7567], ["O", 0.3324, 0.6707, 0.9621], ["O", 0.1807, 0.06, 0.883]]}, "structure_after_r2scan": {"lattice_angstrom": [[9.228, 5.328, 0.0], [-9.228, 5.328, 0.0], [0.0, 0.0, 44.985]], "sites_fractional": [["Si", 0.0013, 0.5038, 0.6102], ["Si", 0.1703, 0.8381, 0.6105], ["Si", 0.0001, 0.9993, 0.6095], ["Si", 0.169, 0.3349, 0.6091], ["Si", 0.3283, 0.6656, 0.61], ["Si", 0.3362, 0.1742, 0.6113], ["Si", 0.5015, 0.5055, 0.609], ["Si", 0.6631, 0.8337, 0.6112], ["Si", 0.5005, 0.0016, 0.6019], ["Si", 0.6672, 0.3398, 0.6095], ["Si", 0.8285, 0.6666, 0.61], ["Si", 0.8379, 0.1694, 0.6108], ["C", 0.1664, 0.6702, 0.5957], ["C", 0.3349, 0.0053, 0.5959], ["C", 0.1674, 0.1671, 0.5954], ["C", 0.3333, 0.503, 0.5951], ["C", 0.4973, 0.833, 0.5954], ["C", 0.5013, 0.3366, 0.5952], ["C", 0.6664, 0.6716, 0.595], ["C", 0.8316, 0.0006, 0.5965], ["C", 0.6691, 0.1705, 0.5968], ["C", 0.8341, 0.5017, 0.5955], ["C", 0.0008, 0.8329, 0.596], ["C", 0.0014, 0.3361, 0.5959], ["Si", 0.1658, 0.6667, 0.5537], ["Si", 0.3328, 0.0009, 0.5528], ["Si", 0.1671, 0.167, 0.5537], ["Si", 0.333, 0.5003, 0.5535], ["Si", 0.4993, 0.8322, 0.5527], ["Si", 0.5, 0.3343, 0.5535], ["Si", 0.667, 0.6678, 0.5535], ["Si", 0.8333, 0.9998, 0.5541], ["Si", 0.6677, 0.1679, 0.5529], ["Si", 0.8335, 0.5008, 0.5536], ["Si", 0.9996, 0.8323, 0.5539], ["Si", 0.0006, 0.3336, 0.5538], ["C", 0.1667, 0.5, 0.5393], ["C", 0.3333, 0.8333, 0.5393], ["C", 0.1667, 1.0, 0.5393], ["C", 0.3333, 0.3333, 0.5393], ["C", 0.5, 0.6667, 0.5393], ["C", 0.5, 0.1667, 0.5393], ["C", 0.6667, 0.5, 0.5393], ["C", 0.8333, 0.8333, 0.5393], ["C", 0.6667, 1.0, 0.5393], ["C", 0.8333, 0.3333, 0.5393], ["C", 0.0, 0.6667, 0.5393], ["C", 0.0, 0.1667, 0.5393], ["Si", 0.1667, 0.5, 0.4972], ["Si", 0.3333, 0.8333, 0.4972], ["Si", 0.1667, 1.0, 0.4972], ["Si", 0.3333, 0.3333, 0.4972], ["Si", 0.5, 0.6667, 0.4972], ["Si", 0.5, 0.1667, 0.4972], ["Si", 0.6667, 0.5, 0.4972], ["Si", 0.8333, 0.8333, 0.4972], ["Si", 0.6667, 1.0, 0.4972], ["Si", 0.8333, 0.3333, 0.4972], ["Si", 0.0, 0.6667, 0.4972], ["Si", 0.0, 0.1667, 0.4972], ["C", 0.1667, 0.6667, 0.4832], ["C", 0.3333, 0.0, 0.4832], ["C", 0.1667, 0.1667, 0.4832], ["C", 0.3333, 0.5, 0.4832], ["C", 0.5, 0.8333, 0.4832], ["C", 0.5, 0.3333, 0.4832], ["C", 0.6667, 0.6667, 0.4832], ["C", 0.8333, 0.0, 0.4832], ["C", 0.6667, 0.1667, 0.4832], ["C", 0.8333, 0.5, 0.4832], ["C", 0.0, 0.8333, 0.4832], ["C", 0.0, 0.3333, 0.4832], ["Si", 0.1667, 0.6667, 0.4413], ["Si", 0.3333, 0.0, 0.4413], ["Si", 0.1667, 0.1667, 0.4413], ["Si", 0.3333, 0.5, 0.4413], ["Si", 0.5, 0.8333, 0.4413], ["Si", 0.5, 0.3333, 0.4413], ["Si", 0.6667, 0.6667, 0.4413], ["Si", 0.8333, 0.0, 0.4413], ["Si", 0.6667, 0.1667, 0.4413], ["Si", 0.8333, 0.5, 0.4413], ["Si", 0.0, 0.8333, 0.4413], ["Si", 0.0, 0.3333, 0.4413], ["C", 1.0, 0.5, 0.4274], ["C", 0.1667, 0.8333, 0.4274], ["C", 0.0, 0.0, 0.4274], ["C", 0.1667, 0.3333, 0.4274], ["C", 0.3333, 0.6667, 0.4274], ["C", 0.3333, 0.1667, 0.4274], ["C", 0.5, 0.5, 0.4274], ["C", 0.6667, 0.8333, 0.4274], ["C", 0.5, 1.0, 0.4274], ["C", 0.6667, 0.3333, 0.4274], ["C", 0.8333, 0.6667, 0.4274], ["C", 0.8333, 0.1667, 0.4274], ["Si", 1.0, 0.5, 0.3853], ["Si", 0.1667, 0.8333, 0.3853], ["Si", 0.0, 0.0, 0.3853], ["Si", 0.1667, 0.3333, 0.3853], ["Si", 0.3333, 0.6667, 0.3853], ["Si", 0.3333, 0.1667, 0.3853], ["Si", 0.5, 0.5, 0.3853], ["Si", 0.6667, 0.8333, 0.3853], ["Si", 0.5, 1.0, 0.3853], ["Si", 0.6667, 0.3333, 0.3853], ["Si", 0.8333, 0.6667, 0.3853], ["Si", 0.8333, 0.1667, 0.3853], ["C", 0.1667, 0.6667, 0.3713], ["C", 0.3333, 0.0, 0.3713], ["C", 0.1667, 0.1667, 0.3713], ["C", 0.3333, 0.5, 0.3713], ["C", 0.5, 0.8333, 0.3713], ["C", 0.5, 0.3333, 0.3713], ["C", 0.6667, 0.6667, 0.3713], ["C", 0.8333, 0.0, 0.3713], ["C", 0.6667, 0.1667, 0.3713], ["C", 0.8333, 0.5, 0.3713], ["C", 0.0, 0.8333, 0.3713], ["C", 0.0, 0.3333, 0.3713], ["H", 0.1667, 0.6667, 0.3475], ["H", 0.3333, 0.0, 0.3475], ["H", 0.1667, 0.1667, 0.3475], ["H", 0.3333, 0.5, 0.3475], ["H", 0.5, 0.8333, 0.3475], ["H", 0.5, 0.3333, 0.3475], ["H", 0.6667, 0.6667, 0.3475], ["H", 0.8333, 0.0, 0.3475], ["H", 0.6667, 0.1667, 0.3475], ["H", 0.8333, 0.5, 0.3475], ["H", 0.0, 0.8333, 0.3475], ["H", 0.0, 0.3333, 0.3475], ["Si", 0.9977, 0.496, 0.9999], ["Si", 0.1652, 0.8309, 0.9999], ["Si", 0.0001, 0.999, 0.9996], ["Si", 0.1676, 0.3336, 0.0002], ["Si", 0.3326, 0.6655, 0.0001], ["Si", 0.3282, 0.1599, 0.9997], ["Si", 0.4971, 0.5, 0.9999], ["Si", 0.6691, 0.8347, 0.9993], ["Si", 0.4966, 0.0004, 0.9991], ["Si", 0.6727, 0.3353, 0.9999], ["Si", 0.8335, 0.6661, 0.9998], ["Si", 0.8367, 0.1646, 0.0001], ["C", 0.1657, 0.6637, 0.0138], ["C", 0.3312, 0.9979, 0.0144], ["C", 0.1661, 0.166, 0.0136], ["C", 0.3332, 0.5003, 0.0143], ["C", 0.4998, 0.8333, 0.013], ["C", 0.4997, 0.3314, 0.0122], ["C", 0.6658, 0.6654, 0.0131], ["C", 0.8345, 0.9991, 0.0144], ["C", 0.6682, 0.1659, 0.0128], ["C", 0.8348, 0.501, 0.0144], ["C", 0.9991, 0.8326, 0.0137], ["C", 0.0, 0.332, 0.0143], ["Si", 0.1664, 0.6659, 0.0558], ["Si", 0.3327, 0.9994, 0.0559], ["Si", 0.1662, 0.1663, 0.0557], ["Si", 0.3332, 0.5002, 0.0561], ["Si", 0.4999, 0.8333, 0.0554], ["Si", 0.4999, 0.3328, 0.0553], ["Si", 0.6665, 0.6665, 0.0556], ["Si", 0.8335, 0.9998, 0.056], ["Si", 0.667, 0.1663, 0.0554], ["Si", 0.8339, 0.5003, 0.0561], ["Si", 0.9998, 0.8333, 0.0557], ["Si", 0.9999, 0.3331, 0.056], ["C", 0.1667, 0.5, 0.0698], ["C", 0.3333, 0.8333, 0.0698], ["C", 0.1667, 1.0, 0.0698], ["C", 0.3333, 0.3333, 0.0698], ["C", 0.5, 0.6667, 0.0698], ["C", 0.5, 0.1667, 0.0698], ["C", 0.6667, 0.5, 0.0698], ["C", 0.8333, 0.8333, 0.0698], ["C", 0.6667, 1.0, 0.0698], ["C", 0.8333, 0.3333, 0.0698], ["C", 0.0, 0.6667, 0.0698], ["C", 0.0, 0.1667, 0.0698], ["Si", 0.1667, 0.5, 0.1119], ["Si", 0.3333, 0.8333, 0.1119], ["Si", 0.1667, 1.0, 0.1119], ["Si", 0.3333, 0.3333, 0.1119], ["Si", 0.5, 0.6667, 0.1119], ["Si", 0.5, 0.1667, 0.1119], ["Si", 0.6667, 0.5, 0.1119], ["Si", 0.8333, 0.8333, 0.1119], ["Si", 0.6667, 1.0, 0.1119], ["Si", 0.8333, 0.3333, 0.1119], ["Si", 0.0, 0.6667, 0.1119], ["Si", 0.0, 0.1667, 0.1119], ["C", 0.1667, 0.6667, 0.126], ["C", 0.3333, 0.0, 0.126], ["C", 0.1667, 0.1667, 0.126], ["C", 0.3333, 0.5, 0.126], ["C", 0.5, 0.8333, 0.126], ["C", 0.5, 0.3333, 0.126], ["C", 0.6667, 0.6667, 0.126], ["C", 0.8333, 0.0, 0.126], ["C", 0.6667, 0.1667, 0.126], ["C", 0.8333, 0.5, 0.126], ["C", 0.0, 0.8333, 0.126], ["C", 0.0, 0.3333, 0.126], ["Si", 0.1667, 0.6667, 0.1679], ["Si", 0.3333, 0.0, 0.1679], ["Si", 0.1667, 0.1667, 0.1679], ["Si", 0.3333, 0.5, 0.1679], ["Si", 0.5, 0.8333, 0.1679], ["Si", 0.5, 0.3333, 0.1679], ["Si", 0.6667, 0.6667, 0.1679], ["Si", 0.8333, 0.0, 0.1679], ["Si", 0.6667, 0.1667, 0.1679], ["Si", 0.8333, 0.5, 0.1679], ["Si", 0.0, 0.8333, 0.1679], ["Si", 0.0, 0.3333, 0.1679], ["C", 1.0, 0.5, 0.1818], ["C", 0.1667, 0.8333, 0.1818], ["C", 0.0, 0.0, 0.1818], ["C", 0.1667, 0.3333, 0.1818], ["C", 0.3333, 0.6667, 0.1818], ["C", 0.3333, 0.1667, 0.1818], ["C", 0.5, 0.5, 0.1818], ["C", 0.6667, 0.8333, 0.1818], ["C", 0.5, 1.0, 0.1818], ["C", 0.6667, 0.3333, 0.1818], ["C", 0.8333, 0.6667, 0.1818], ["C", 0.8333, 0.1667, 0.1818], ["Si", 1.0, 0.5, 0.2239], ["Si", 0.1667, 0.8333, 0.2239], ["Si", 0.0, 0.0, 0.2239], ["Si", 0.1667, 0.3333, 0.2239], ["Si", 0.3333, 0.6667, 0.2239], ["Si", 0.3333, 0.1667, 0.2239], ["Si", 0.5, 0.5, 0.2239], ["Si", 0.6667, 0.8333, 0.2239], ["Si", 0.5, 1.0, 0.2239], ["Si", 0.6667, 0.3333, 0.2239], ["Si", 0.8333, 0.6667, 0.2239], ["Si", 0.8333, 0.1667, 0.2239], ["C", 0.1667, 0.6667, 0.2379], ["C", 0.3333, 0.0, 0.2379], ["C", 0.1667, 0.1667, 0.2379], ["C", 0.3333, 0.5, 0.2379], ["C", 0.5, 0.8333, 0.2379], ["C", 0.5, 0.3333, 0.2379], ["C", 0.6667, 0.6667, 0.2379], ["C", 0.8333, 0.0, 0.2379], ["C", 0.6667, 0.1667, 0.2379], ["C", 0.8333, 0.5, 0.2379], ["C", 0.0, 0.8333, 0.2379], ["C", 0.0, 0.3333, 0.2379], ["H", 0.1667, 0.6667, 0.2617], ["H", 0.3333, 0.0, 0.2617], ["H", 0.1667, 0.1667, 0.2617], ["H", 0.3333, 0.5, 0.2617], ["H", 0.5, 0.8333, 0.2617], ["H", 0.5, 0.3333, 0.2617], ["H", 0.6667, 0.6667, 0.2617], ["H", 0.8333, 0.0, 0.2617], ["H", 0.6667, 0.1667, 0.2617], ["H", 0.8333, 0.5, 0.2617], ["H", 0.0, 0.8333, 0.2617], ["H", 0.0, 0.3333, 0.2617], ["O", 0.9211, 0.9144, 0.7878], ["N", 0.9508, 0.0536, 0.8488], ["Ti", 0.9739, 0.9081, 0.8665], ["Ti", 0.2855, 0.0098, 0.7609], ["O", 0.05, 0.4042, 0.695], ["Ti", 0.1516, 0.6711, 0.9414], ["O", 0.3197, 0.1483, 0.9632], ["Y", 0.0963, 0.1818, 0.8006], ["O", 0.7321, 0.0206, 0.7661], ["O", 0.3285, 0.753, 0.848], ["O", 0.7846, 0.4976, 0.7061], ["Y", 0.6058, 0.0089, 0.7248], ["O", 0.6089, 0.6025, 0.8028], ["O", 0.0072, 0.5099, 0.6467], ["O", 0.5806, 0.18, 0.6994], ["N", 0.99, 0.4861, 0.9607], ["O", 0.9982, 0.9907, 0.6454], ["N", 0.5047, 0.5038, 0.6469], ["O", 0.4845, 0.0015, 0.9633], ["Ti", 0.8032, 0.0329, 0.8808], ["O", 0.7409, 0.2804, 0.7523], ["N", 0.9969, 0.6258, 0.9115], ["O", 0.4795, 0.6525, 0.9115], ["O", 0.5571, 0.9202, 0.8115], ["O", 0.3347, 0.1393, 0.7308], ["Ti", 0.6587, 0.4998, 0.6683], ["O", 0.3481, 0.3622, 0.9103], ["Ti", 0.9034, 0.3141, 0.8383], ["Ti", 0.4553, 0.4015, 0.8078], ["Y", 0.5016, 0.3193, 0.9388], ["O", 0.4559, 0.0783, 0.8419], ["O", 0.976, 0.1893, 0.9081], ["N", 0.807, 0.6528, 0.6477], ["Ti", 0.9101, 0.253, 0.7575], ["O", 0.5428, 0.3169, 0.7893], ["O", 0.4594, 0.0141, 0.7612], ["O", 0.2918, 0.253, 0.8367], ["Y", 0.9938, 0.8021, 0.6735], ["Y", 0.2266, 0.4082, 0.735], ["O", 0.4662, 0.1551, 0.9061], ["O", 0.9871, 0.9514, 0.7033], ["O", 0.6904, 0.3532, 0.9635], ["Y", 0.147, 0.6187, 0.8763], ["O", 0.1091, 0.8591, 0.8386], ["Ti", 0.7554, 0.5686, 0.8237], ["Ti", 0.847, 0.5319, 0.9382], ["O", 0.3214, 0.6655, 0.6462], ["N", 0.8536, 0.8861, 0.8998], ["Ti", 0.3405, 0.4989, 0.934], ["Y", 0.6175, 0.286, 0.872], ["Ti", 0.4925, 0.9111, 0.8476], ["Y", 0.8719, 0.957, 0.7409], ["Y", 0.9718, 0.5908, 0.7421], ["O", 0.3302, 0.5964, 0.6994], ["Y", 0.1662, 0.2619, 0.8785], ["Y", 0.8164, 0.316, 0.6815], ["Ti", 0.0361, 0.8302, 0.7958], ["O", 0.8626, 0.1673, 0.9633], ["Y", 0.2553, 0.9896, 0.9252], ["N", 0.3443, 0.1851, 0.6495], ["Ti", 0.3457, 0.344, 0.6685], ["O", 0.1792, 0.3321, 0.6454], ["O", 0.6739, 0.3503, 0.6465], ["N", 0.8185, 0.7315, 0.8458], ["O", 0.705, 0.0203, 0.9147], ["O", 0.103, 0.6883, 0.6993], ["O", 0.6333, 0.8624, 0.8621], ["N", 0.685, 0.8508, 0.9613], ["N", 0.1721, 0.3477, 0.9619], ["O", 0.8334, 0.6587, 0.9631], ["O", 0.5784, 0.4484, 0.8483], ["Ti", 0.4992, 0.7575, 0.6797], ["O", 0.6324, 0.8267, 0.6467], ["O", 0.7431, 0.1638, 0.86], ["O", 0.6878, 0.4692, 0.9082], ["O", 0.2899, 0.8009, 0.9104], ["O", 0.8426, 0.1786, 0.647], ["O", 0.4482, 0.8945, 0.6864], ["O", 0.2148, 0.2701, 0.6995], ["O", 0.0536, 0.4505, 0.7534], ["O", 0.0883, 0.4011, 0.854], ["O", 0.8346, 0.1415, 0.7114], ["Y", 0.5699, 0.3221, 0.7338], ["O", 0.1887, 0.8604, 0.6467], ["Ti", 0.0209, 0.3282, 0.941], ["Y", 0.6576, 0.6506, 0.8868], ["N", 0.1178, 0.824, 0.7595], ["O", 0.5023, 0.4188, 0.6989], ["O", 0.6297, 0.8189, 0.7103], ["O", 0.3155, 0.3859, 0.7824], ["Y", 0.5043, 0.8568, 0.9334], ["Ti", 0.8403, 0.9788, 0.9403], ["Ti", 0.1629, 0.5792, 0.6781], ["O", 0.8891, 0.6277, 0.7907], ["O", 0.9962, 0.999, 0.963], ["O", 0.479, 0.4955, 0.9631], ["N", 0.1606, 0.8187, 0.9622], ["N", 0.2218, 0.046, 0.7977], ["Ti", 0.2683, 0.0544, 0.838], ["O", 0.8234, 0.4349, 0.8406], ["Y", 0.7216, 0.8499, 0.8143], ["O", 0.1709, 0.4856, 0.9138], ["Y", 0.0033, 0.1472, 0.6786], ["Y", 0.6315, 0.1427, 0.7928], ["Y", 0.3577, 0.0436, 0.6842], ["N", 0.8968, 0.2474, 0.8015], ["N", 0.0411, 0.1873, 0.7537], ["O", 0.3278, 0.6609, 0.9625], ["O", 0.1737, 0.043, 0.8806]]}, "definitions": "The barrier for holes is the channel's valence edge less the insulator's, and that for electrons is the insulator's conduction edge less the channel's. By our own rule, the glass's valence edge passes over one filled level for every 20 anions, which in oxides usually puts it 0.2 to 0.7 eV under the highest, and with nitrogen can put it further. Its conduction edge passes over up to as many empty levels that are spread over fewer than ten atoms.", "run_times": ["r²SCAN and HSE06 on the channel's crystal (8 atoms): 8 s on 16 vCPUs (Intel Xeon).", "melt, quench and vibrations of the glass with PET-MAD, 6 runs (104 atoms): 1,486 to 3,245 s each on 4 vCPUs (AMD EPYC).", "r²SCAN relaxation of the glass in the DFT code, 6 runs (104 atoms): 222 to 560 s each on 16 vCPUs (AMD EPYC).", "levels of the glass in the DFT code, once with HSE06 and twice with dielectric-dependent PBE0, 6 runs (104 atoms): 264 to 636 s each on 16 vCPUs (AMD EPYC, Intel Xeon).", "melt and quench of the insulator on the channel with PET-MAD, 10 runs (277 atoms): 1,412 to 1,787 s each on 16 vCPUs (AMD EPYC).", "r²SCAN relaxation of the stack in the DFT code, 10 runs (373 atoms): 237 to 452 s each on 16 vCPUs (AMD EPYC, Intel Xeon)."]}